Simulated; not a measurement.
{"formula": "GaAs", "space_group": "F-43m", "property": "an insulator's optical gap, which is its quasiparticle gap less the exciton's binding", "method": {"name": "G₀W₀ with the Wannier–Mott model, starting from the crystal as relaxed in r²SCAN", "program": "dft", "as_run": ["Optical gap by G₀W₀, with the Wannier–Mott model in place of the Bethe–Salpeter equation, in the DFT code, from r²SCAN's states on its structure from r²SCAN. Spin–orbit coupling, phonons and the ions' screening are left out."], "by_quantity": ["optical gap: G₀W₀ and the Wannier–Mott model, for the lowest exciton, which may be dark or indirect; with the binding by the Wannier–Mott model"], "in_general": "The lowest singlet exciton's binding energy is taken off G₀W₀'s gap from r²SCAN, which copper can make 1 eV too low. Spin–orbit coupling, phonons and the ions' screening are left out. The result missed 45 measured optical gaps above 3 eV by 0.4 eV on average, against HSE06's 0.8. It was 0.3 eV too high in d⁰ and f⁰ oxides under 5 eV, probably partly because our basis is incomplete, and averaged 0.3 too low above 5 eV. The DFT code calculates the quasiparticle levels and solves the equation. Our own scripts extrapolate both in k-points and basis, subtract the binding from the gap, and use the Wannier–Mott formula for an exciton that is too wide.", "caveats": ["No parameter was fitted to measurement, but r²SCAN is G₀W₀'s usual start here because it came nearest to measured gaps in tests, which may have included this crystal."]}, "notes": ["Optical gap by G₀W₀, with the Wannier–Mott model in place of the Bethe–Salpeter equation, in the DFT code, from r²SCAN's states on its structure from r²SCAN. Spin–orbit coupling, phonons and the ions' screening are left out."], "structure": {"cell": {"a": 5.666}, "sites": [["Ga", "4a", 0, 0, 0], ["As", "4c", 0.25, 0.25, 0.25]], "relaxed_in": "r²SCAN", "starting_structure": "a measured one from the Crystallography Open Database"}, "values": {"optical_gap_by_G₀W₀_and_the_Wannier–Mott_model_in_eV": "1.45 (with the binding by the Wannier–Mott model)", "energy_of_the_lowest_direct_exciton_by_G₀W₀_and_the_Wannier–Mott_model_in_eV": 1.45, "excess_of_the_least_direct_gap_over_the_band_gap_by_G₀W₀_before_the_exciton_in_eV": 0, "binding_energy_of_the_exciton_that_the_optical_gap_counts_in_eV": "0.0 (by the Wannier–Mott model)", "band_gap_by_G₀W₀_before_the_exciton_in_eV": 1.45, "is_found_to_have_a_dark_or_weak_lowest_exciton_with_no_bright_line_within_0.4_eV_(counted_as_no_if_its_brightness_isn't_calculated)": false}, "notes_on_the_results": {"notes": ["Band gap by G₀W₀: 1.45 eV, direct, at Γ.", "The bands' curvature at r²SCAN's least direct gap suggests an exciton with a radius of 172 Å, too wide for the equation's k-meshes, so the equation wasn't tried. The Wannier–Mott model stands in, with r²SCAN's masses and an electronic permittivity of 11.63 by perturbation theory. It gives a binding energy of 0.00 eV. The exciton's brightness isn't calculated.", "Optical gap: 1.45 eV, with a numerical error of about 0.06 eV."], "on_the_method": {"caveats": ["The bands' curvature at r²SCAN's least direct gap suggests an exciton with a radius of 172 Å, too wide for the equation's k-meshes, so the equation wasn't tried. The Wannier–Mott model stands in, with r²SCAN's masses and an electronic permittivity of 11.63 by perturbation theory. It gives a binding energy of 0.00 eV."], "uncertainty_of_the_calculation": {"optical gap": "0.06 eV"}}}, "run_times": {"this_calculation": ["G₀W₀@r²SCAN quasiparticle energies with their ground state, 6 runs (2 atoms): from 8 s (2×2×2 k-mesh, 117 bands, 100 eV screening cutoff) to 7.4 min (8×8×8 k-mesh, 117 bands, 100 eV screening cutoff) on 4 vCPUs (Intel Xeon), summing to 15 min.", "G₀W₀@r²SCAN quasiparticle energies with their ground state (2 atoms, 10×10×10 k-mesh, 117 bands, 100 eV screening cutoff): 5.0 min on 16 vCPUs (Intel Xeon).", "r²SCAN single point with band energies, 2 runs (2 atoms): 8 s (8×8×8 k-mesh, bands at 69 k-points) and 12 s (9×9×9 k-mesh, bands at 53 k-points) on 4 vCPUs (Intel Xeon).", "r²SCAN DFPT permittivity and Born charges with their ground state (2 atoms, 1,024 k-points, 4,056-point non-uniform k-mesh for the field's response in a reduced basis): 5.2 min on 4 vCPUs (Intel Xeon).", "Together these used 2.7 vCPU-hours."]}}